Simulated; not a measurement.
{"formula": "CaCo2Ga3", "space_group": "Cmcm", "property": "magnetic ground state among collinear orders", "method": {"name": "r²SCAN", "program": "dft", "known_error": "On metals of V to Ni other than oxides and halides in our tests, it told rightly whether a magnet has a net moment or is an antiferromagnet in 82 of 96, made strong magnets' net moments 14% too large on average, and gave moments to 13 of 22 that have no magnetic order. Its competing phases and elements may have used one too. Put on one zero, their energies agreed within 0.13 meV per atom in nine of ten, but about one magnetic run in fifty ended in another state."}, "notes": ["The moments are spins alone, and a site's is that within a sphere whose radius is about 0.4 of its atom's shortest bond.", "r²SCAN puts the magnetic metals Cr, Fe and Co too low in energy beside many of their compounds, so one that has been made can seem unstable, most of all where that element is among its competing phases.", "r²SCAN can give a metal moments that are too large, or that the real one lacks, and can choose the wrong order."], "caution": "Some of these results are doubtful; see the notes after them.", "values": {"magnetic_order": "antiferromagnetic", "kind_of_order_is_decided_in_this_method": true, "net_moment_μB_per_formula_unit": 0.0, "site_moments_μB": {"Co": [1.46, -1.46]}, "list_of_orders": [{"order": "the ground state's order (spins opposed in none of the Co–Co pairs at 2.47 Å, all at 4.12 Å and none at 4.22 Å)", "energy_meV_per_magnetic_atom": -18.5}, {"order": "spins opposed in none of the Co–Co pairs at 2.47 Å, half at 4.12 Å and none at 4.22 Å", "energy_meV_per_magnetic_atom": -0.2}, {"order": "parallel spins", "energy_meV_per_magnetic_atom": 0}, {"order": "spins opposed in none of the Co–Co pairs at 2.47 Å, all at 4.12 Å and all at 4.22 Å", "energy_meV_per_magnetic_atom": 2.3}, {"order": "spins opposed in all of the Co–Co pairs at 2.47 Å, all at 4.12 Å and all at 4.22 Å", "energy_meV_per_magnetic_atom": 127}]}, "structure": {"cell": {"a": 9.813, "b": 8.093, "c": 4.949}, "sites": [["Ca", "4c", 0, 0.1635, 0.25], ["Co", "8e", 0.2862, 0, 0], ["Ga", "4c", 0, 0.5574, 0.25], ["Ga", "8g", 0.1922, 0.7724, 0.25]], "relaxed_in": "r²SCAN", "starting_structure": "a calculated one from the Materials Project"}, "ground_state": {"method": "r²SCAN", "program": "dft", "energy_above_hull_meV_per_atom": 25}, "notes_on_the_results": {"notes": ["By their coarse meshes of k-points, the list's energies can be several meV off.", "Spins are parallel out to 2.47 Å, and opposed in all of the Co–Co pairs at 4.11 Å and in none at 4.20 Å. The spins form alternating (010) layers, 4.0 Å apart.", "This is the lowest state found from 18 collinear starts. The list's distances and energies, per Co, are from rougher runs with fewer k-points, on the structure relaxed from parallel spins. With the two compared states relaxed and with the full k-points, this state lies 18.4 meV per Co below parallel spins. The list leaves out further states, from +19.5 up."]}}